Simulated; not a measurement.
{"formula": "Tl2SnCl2F4", "space_group": "C2/m", "property": "spin–orbit splittings at the band edges", "method": {"name": "r²SCAN with spin–orbit coupling", "program": "dft", "known_error": "In our tests on 11 semiconductors with no atom heavier than tellurium, r²SCAN's split-off energies were typically 5% under the measured ones (in Carrier and Wei, arXiv:cond-mat/0403409), while its gaps are usually too narrow, and its spin splittings have had only one test against measurement (Sakano et al., arXiv:1205.3005)."}, "notes": ["The bands, and so the gap, were made self-consistent with spin–orbit coupling, with no atom moved.", "The crystal has an inversion, which with time reversal keeps every level twofold, so no band's spins are split.", "Coordinates of k are in the reciprocal axes of the conventional cell.", "The remaining notes are on the crystal's structure and ground state.", "Without spin–orbit coupling, the gap in r²SCAN+rVV10 of a halide of Tl or Pb is typically about 10% too narrow."], "caution": "The crystal's structure or ground state is in some doubt; see the notes after the results.", "values": {"r²SCAN_gap_without_the_coupling_eV": 3.76, "r²SCAN_gap_with_the_coupling_eV": 3.69, "valence_top_at": "near k = (0, 0.54, 0.5)", "conduction_bottom_at": "zone-boundary point k = (0, 0, 0.5)", "valence_spin_splitting_meV": 0, "valence_spin_splitting_coefficient_α_eV_Å": 0, "conduction_spin_splitting_meV": 0, "conduction_spin_splitting_coefficient_α_eV_Å": 0}, "structure": {"cell": {"a": 11.505, "b": 6.226, "c": 5.121, "beta": 94.12}, "sites": [["Tl", "4i", 0.3613, 0, 0.3286], ["Sn", "2a", 0, 0, 0], ["Cl", "4i", 0.1866, 0, 0.8038], ["F", "8j", 0.0592, 0.2308, 0.2398]], "relaxed_in": "r²SCAN+rVV10", "starting_structure": "a calculated one from the Alexandria database"}, "ground_state": {"method": "r²SCAN+rVV10", "program": "dft", "energy_above_hull_meV_per_atom": 29, "magnetic_order": "none"}, "notes_on_the_results": {"notes": ["Without the coupling, neither edge is a threefold level that lies clear of the other bands, so no split-off energy is given.", "The remaining notes are on the crystal's structure and ground state.", "The crystal's strongest bonds, judged by their lengths, formed layers before its relaxation, and now form a three-dimensional network."]}, "run_times": {"this_property": ["r²SCAN single point, 2 runs (9 atoms): 8 s (48 k-points) and 13 s (243 k-points) on 4 vCPUs (Intel Xeon).", "r²SCAN single point with band energies, 3 runs (9 atoms, 48 k-points): from 9 s (bands at 15 k-points) to 15 s (bands at 59 k-points) on 4 vCPUs (Intel Xeon), summing to 38 s.", "r²SCAN+SOC single point with band energies (9 atoms, 48 k-points, with a search for the band edges over many further k-points): 15 s on 16 vCPUs (Intel Xeon).", "Together these used 7.9 vCPU-minutes."]}}